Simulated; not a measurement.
{"formula": "BiCrAsO6", "space_group": "C2", "property": "lattice thermal conductivity", "of": {"temperature_K": 300}, "method": {"name": "the phonons' Boltzmann equation by relaxation times, with three-phonon and isotope scattering but none by spins, and wave-like tunnelling between branches, on forces from r²SCAN+U", "program": "The DFT code and phono3py 4.13, with our own scripts for the force constants", "known_error": "In our tests near 300 K, some in PBEsol, crystals that were too anharmonic for this method or had imaginary modes came out at 0.3 to 4 times the measured value."}, "notes": ["The crystal is taken as perfectly ordered, and any mixing of its elements on one kind of site, as in a solid solution, would usually lower the conductivity, and greatly if their masses differ widely.", "An element's sites are numbered in the order in which the structure lists them.", "Wavevectors q are in the reciprocal axes of the conventional cell. After ≡ comes the shortest equivalent one.", "The vibrations are calculated without spin–orbit coupling, which can shift them with such heavy atoms.", "The remaining notes are on the crystal's structure and ground state.", "r²SCAN+U can choose the wrong magnetic order, or give one to a crystal that really has none."], "caution": "Some of these results are doubtful; see the notes after them.", "values": {"conductivity_W_per_m_K": null}, "structure": {"cell": {"a": 5.029, "b": 8.532, "c": 4.974, "beta": 91.23}, "sites": [["Bi", "2a", 0, 0, 0], ["Cr", "2b", 0, 0.6654, 0.5], ["As", "2b", 0, 0.3236, 0.5], ["O", "4c", 0.1253, 0.4847, 0.705], ["O", "4c", 0.1793, 0.1814, 0.7114], ["O", "4c", 0.2002, 0.7993, 0.7089]], "relaxed_in": "r²SCAN+U (U = 1 eV on Cr)", "starting_structure": "a calculated one from the Alexandria database"}, "ground_state": {"method": "r²SCAN+U", "program": "dft", "energy_above_hull_meV_per_atom": 42, "magnetic_order": "antiferromagnetic"}, "notes_on_the_results": {"notes": ["The conductivity isn't settled, since the fitted force constants give imaginary phonons, among them one of 26i cm⁻¹ at the zone-boundary point q = (1, 0, 0) ≡ (0, 1, 0) (in the Brillouin zone of C2), with 30% of its kinetic energy on Bi, 27% on O (14% on O2), 26% on As and 18% on Cr, so the crystal may be unstable at 0 K in this method, though the error from the fit or the k-points can be as large in a soft mode.", "With the imaginary modes simply left out, phono3py gives 3.6 W/(m K) at 300 K, as a mean over directions, with principal values from 3.0 to 4.3. That is by relaxation times and tunnelling, and without four-phonon scattering. It may be far off, and counts as no value. In our test in DFT, five real crystals with modes of up to 110i cm⁻¹ came out at 0.3 to 1.9 times their measured conductivities.", "The forces are those of the antiferromagnetic state that was calculated, at 0 K. Its spins or orbitals then have less symmetry than the crystal, so the fit averages the force constants over their domains, and misses the harmonic forces by 2.8%. Heat that the spins carry is left out, and so is their scattering of phonons. That scattering would lower the lattice's part, above all where the spins are disordered. In our test at 300 K, MnF₂, MnO and MnTe, and NiO and Fe₂O₃ with a U, came out at 0.7 to 1.4 times their measured conductivities, but Cr₂O₃ at 3.4 times.", "A separate calculation of its harmonic spectrum, by frozen waves, found no imaginary mode at its own wavevectors.", "The remaining notes are on the crystal's structure and ground state.", "In our tests on oxides of tetravalent or pentavalent Cr, so narrow a gap in r²SCAN with a U was typically a quarter of HSE06's. So it may be several times too narrow, though the only one that we could set against measurement was too wide."]}, "run_times": {"this_property": ["Drawing of randomly displaced supercells: 2 s on 4 vCPUs (AMD EPYC).", "r²SCAN+U single point, 82 runs (spin-polarised): from 24 s (54 atoms, 12 k-points) to 2.9 min (90 atoms, 8 k-points) on 16 vCPUs, summing to 72 min.", "PBEsol+U single point, 4 runs (18 atoms, spin-polarised): from 12 s (32 k-points, light settings) to 24 s (50 k-points) on 4 vCPUs (AMD EPYC), summing to 68 s.", "PBEsol+U single point (18 atoms, 256 k-points, spin-polarised): 49 s on 16 vCPUs (AMD EPYC).", "PBEsol+U search for the lowest filling of the orbitals, 2 runs (18 atoms, 18 k-points, spin-polarised, light settings): 11 to 61 s each on 4 vCPUs (AMD EPYC).", "PBEsol+U relaxation, 2 runs (18 atoms, spin-polarised): 40 s (90 k-points, 10 steps) and 46 s (192 k-points, 2 steps) on 16 vCPUs (AMD EPYC).", "PBEsol+U single point with band energies, 3 runs (18 atoms, 192 k-points, spin-polarised): from 18 s (bands at 15 k-points) to 79 s (bands at 287 k-points) on 16 vCPUs (AMD EPYC), summing to 2.0 min.", "PBEsol+U DFPT permittivity and Born charges with their ground state (18 atoms, 192 k-points, further k-points of its own for the field's response, spin-polarised): 2.1 min on 16 vCPUs (AMD EPYC).", "phono3py, harmonic phonons, after a fit of force constants to given forces (9 atoms, 1,210 q-points): 89 s on 16 vCPUs (AMD EPYC).", "phono3py, phonon Boltzmann transport by relaxation times with three-phonon scattering, after a fit of force constants to given forces (9 atoms, 1,210 q-points): 4.6 min on 16 vCPUs (AMD EPYC).", "Together these used 23 vCPU-hours."]}}